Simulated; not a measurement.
{"formula": "Ta2MnNi9", "space_group": "P4/mmm", "property": "magnetic ground state among collinear orders", "method": {"name": "r²SCAN", "program": "dft", "known_error": "On metals of V to Ni other than oxides and halides in our tests, it told rightly whether a magnet has a net moment or is an antiferromagnet in 82 of 96, made strong magnets' net moments 14% too large on average, and gave moments to 13 of 22 that have no magnetic order. Its competing phases and elements may have used any of our builds. Put on one zero, their energies agreed within 0.13 meV per atom in nine of ten, but about one magnetic run in fifty ended in another state."}, "notes": ["The moments are spins alone, and a site's is that within a sphere whose radius is about 0.4 of its atom's shortest bond.", "A label such as Ni1 counts that element's sites, in the structure's order.", "The values with spin–orbit coupling rest on a further run, with no atom moved and the spins started along c. All the others leave it out.", "Plain r²SCAN's moments in the antiferromagnetic metals that we tested were about right where the measured ones are large, but 1 to 2 μB too high where those are about 2 μB or less. Plain r²SCAN also gives moments, small or large, to many metals that have no magnetic order."], "caution": "Some of these results are doubtful; see the notes after them.", "values": {"magnetic_order": "antiferromagnetic", "kind_of_order_is_decided_in_this_method": false, "net_moment_μB_per_formula_unit": 0.0, "site_moments_μB": {"Mn": [3.87, -3.87], "Ni1": [0.42, -0.42], "Ni4": [0.19, -0.19]}, "with_spin_orbit": {"sizes_of_spin_moments_μB": {"Mn": 3.86, "Ni": {"from": 0.0, "to": 0.42}}}, "without_it_on_the_same_k_points": {"sizes_of_spin_moments_μB": {"Mn": 3.87, "Ni": {"from": 0.0, "to": 0.42}}}, "list_of_orders": [{"order": "the ground state's order (spins opposed in none of the Mn–Mn pairs at 3.62 Å and all at 10.79 Å)", "energy_meV_per_magnetic_atom": -1.9}, {"order": "parallel spins", "energy_meV_per_magnetic_atom": 0}, {"order": "spins opposed in 1/4 of the Mn–Mn pairs at 3.62 Å and none at 10.79 Å", "energy_meV_per_magnetic_atom": 31}, {"order": "spins opposed in half of the Mn–Mn pairs at 3.62 Å and all at 10.79 Å", "energy_meV_per_magnetic_atom": 73}, {"order": "spins opposed in all of the Mn–Mn pairs at 3.62 Å and none at 10.79 Å", "energy_meV_per_magnetic_atom": 115}]}, "structure": {"cell": {"a": 3.62, "c": 10.792}, "sites": [["Ta", "2g", 0, 0, 0.3259], ["Mn", "1a", 0, 0, 0], ["Ni", "1c", 0.5, 0.5, 0], ["Ni", "2e", 0, 0.5, 0.5], ["Ni", "2h", 0.5, 0.5, 0.3353], ["Ni", "4i", 0, 0.5, 0.166]], "relaxed_in": "r²SCAN", "starting_structure": "a calculated one from the Alexandria database"}, "ground_state": {"method": "r²SCAN", "program": "dft", "energy_above_hull_meV_per_atom": 26}, "notes_on_the_results": {"notes": ["By their coarse meshes of k-points, the list's energies can be several meV off.", "The magnetic order is undecided, since the lowest states are too close to rank with confidence. One of them has a net moment of 5.1 μB per formula unit, and the values are for another. Spins are parallel out to 10.24 Å, and opposed in all of the Mn–Mn pairs at 10.79 Å and in none at 10.86 Å. The spins form alternating (001) layers, 10.8 Å apart.", "This is the lowest state found from eight collinear starts. The list's distances and energies, per Mn, are from rougher runs with fewer k-points, on the structure relaxed from parallel spins. With the full k-points, and relaxed only where that promised a gain, this state lies 2.3 meV per Mn below parallel spins. Relaxing this order promised next to no gain, so its structure is the one to which the parallel start relaxed. The list leaves out further states, from +74 up."]}}